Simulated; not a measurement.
{"formula": "La2Ti3O9", "space_group": "P6_3/m", "property": "spin–orbit splittings at the band edges", "method": {"name": "r²SCAN with spin–orbit coupling", "program": "dft", "known_error": "In our tests on 11 semiconductors with no atom heavier than tellurium, r²SCAN's split-off energies were typically 5% under the measured ones (in Carrier and Wei, arXiv:cond-mat/0403409), while its gaps are usually too narrow, and its spin splittings have had only one test against measurement (Sakano et al., arXiv:1205.3005)."}, "notes": ["The bands, and so the gap, were made self-consistent with spin–orbit coupling, with no atom moved.", "The crystal has an inversion, which with time reversal keeps every level twofold, so no band's spins are split.", "The remaining notes are on the crystal's structure and ground state.", "In a wide-gap oxide of Ti, V, Nb, Ta, Mo or W, the gap in r²SCAN is typically 0 to 15% below the measured edge of absorption, by our tests."], "caution": "The crystal's structure or ground state is in some doubt; see the notes after the results.", "values": {"r²SCAN_gap_without_the_coupling_eV": 4.37, "r²SCAN_gap_with_the_coupling_eV": 4.37, "valence_top_at": "K", "conduction_bottom_at": "A", "valence_spin_splitting_meV": 0, "valence_spin_splitting_coefficient_α_eV_Å": 0, "conduction_spin_splitting_meV": 0, "conduction_spin_splitting_coefficient_α_eV_Å": 0}, "structure": {"cell": {"a": 6.924, "c": 10.632}, "sites": [["La", "4f", "1/3", "2/3", 0.0452], ["Ti", "6h", 0.3094, 0.0789, 0.25], ["O", "6h", 0.076, 0.7937, 0.25], ["O", "12i", 0.0642, 0.6202, 0.61]], "relaxed_in": "r²SCAN", "starting_structure": "a calculated one from the Materials Project"}, "ground_state": {"method": "r²SCAN", "program": "dft", "energy_above_hull_meV_per_atom": 139, "magnetic_order": "none"}, "notes_on_the_results": {"notes": ["Without the coupling, neither edge is a threefold level that lies clear of the other bands, so no split-off energy is given.", "The remaining notes are on the crystal's structure and ground state.", "Another structure of this formula, one from the Materials Project in space group C2, lies 109 meV per atom below the crystal."]}, "run_times": {"this_property": ["r²SCAN+SOC single point with band energies (28 atoms, 48 k-points, with a search for the band edges over many further k-points): 23 s on 16 vCPUs (AMD EPYC)."]}}